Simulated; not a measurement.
{"formula": "Mg2VCo5B2", "space_group": "P4/mbm", "property": "electric field gradients and quadrupole couplings", "method": {"name": "r²SCAN", "program": "dft", "known_error": "In our tests on 74 crystals, none a known magnet or with a U, 83 quadrupole couplings lay typically 10% from the measured ones, but small ones can be far off, and in four salts with nearly degenerate d orbitals Fe's Mössbauer splittings were mostly 1.6 to 3 times too large."}, "notes": ["The gradients are for atoms at rest. Vzz is the tensor's principal value of largest size. A coupling is the size of eQVzz/h, for the isotope's tabulated quadrupole moment Q (Stone, IAEA, INDC(NDS)-0833, 2021). A site's number counts its element's sites in the structure's order.", "The remaining notes are on the crystal's structure and ground state.", "r²SCAN puts the magnetic metals Cr, Fe and Co too low in energy beside many of their compounds, so one that has been made can seem unstable, most of all where that element is among its competing phases."], "caution": "Some of these results are doubtful; see the notes after them.", "values": {"sites": {"Mg": {"Vzz_1e21_V_per_m2": -0.35, "asymmetry": 0.28, "isotope": "25Mg", "quadrupole_coupling_size_MHz": 1.7, "highest_NQR_line_MHz": 0.503}, "V": {"Vzz_1e21_V_per_m2": -2.96, "asymmetry": 0.06, "isotope": "51V", "quadrupole_coupling_size_MHz": 3.72, "highest_NQR_line_MHz": 0.797}, "Co1": {"Vzz_1e21_V_per_m2": 3.4, "asymmetry": 0.18, "isotope": "59Co", "quadrupole_coupling_size_MHz": 34.6, "highest_NQR_line_MHz": 7.38}, "Co2": {"Vzz_1e21_V_per_m2": -3.23, "asymmetry": 0.57, "isotope": "59Co", "quadrupole_coupling_size_MHz": 32.8, "highest_NQR_line_MHz": 6.8}, "B": {"Vzz_1e21_V_per_m2": -0.19, "asymmetry": 0.04, "Vzz_axis": "along c", "isotope": "11B", "quadrupole_coupling_size_MHz": 0.189, "highest_NQR_line_MHz": 0.095}}}, "structure": {"cell": {"a": 8.664, "c": 2.802}, "sites": [["Mg", "4g", 0.1765, 0.6765, 0], ["V", "2a", 0, 0, 0], ["Co", "2c", 0, 0.5, 0.5], ["Co", "8j", 0.0683, 0.2164, 0.5], ["B", "4g", 0.3795, 0.8795, 0]], "relaxed_in": "r²SCAN", "starting_structure": "a calculated one from the Alexandria database"}, "ground_state": {"method": "r²SCAN", "program": "dft", "energy_above_hull_meV_per_atom": 107, "magnetic_order": "ferrimagnetic", "kind_of_order_is_decided_in_this_method": false}, "notes_on_the_results": {"notes": ["By Löwdin's projections, B's p orbital along the axis of Vzz holds 0.94 electrons, and the two across it 1.01 each on average. These counts move charge from anions to cations, so they compare only between sites with like neighbours, and to about 0.03 electron. In our tests an imbalance of under 0.2 electron followed the gradient poorly.", "At Mg, V, Co1 and Co2, a coarser mesh of k-points may change the gradient by up to a quarter, or by 0.04 × 10²¹ V/m² where it is small.", "The gradients are those of the magnetic state, whose order, uneven filling of the orbitals or slight distortion can give a site a gradient or an asymmetry that the structure's symmetry forbids. Where it makes a site's atoms differ, the largest is given. Vzz runs from −0.193 to −0.181 at B, from +3.25 to +3.40 at Co1 and from −3.23 to −2.74 at Co2. An NQR line leaves out the hyperfine field of that order, which would split it.", "The remaining notes are on the crystal's structure and ground state.", "DFT often gives a metal weak moments that the real one lacks, so this one's may not be real."]}, "run_times": {"this_property": ["r²SCAN single point with electric field gradients, 2 runs (20 atoms, spin-polarised): 6.5 min (384 k-points) and 11 min (896 k-points) on 16 vCPUs (Intel Xeon).", "r²SCAN single point (20 atoms, 384 k-points, spin-polarised): 6.4 min on 16 vCPUs (Intel Xeon).", "Together these used 6.3 vCPU-hours."]}}